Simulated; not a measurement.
{"formula": "Ni2InSbO6", "space_group": "R3", "property": "lattice thermal conductivity", "of": {"temperature_K": 300}, "method": {"name": "the phonons' Boltzmann equation with three-phonon, four-phonon and isotope scattering but none by spins, and wave-like tunnelling between branches, on forces from r²SCAN+U", "program": "The DFT code, phono3py 4.13 and FourPhonon 1.3, with our own scripts for the force constants", "known_error": "In our test of r²SCAN near 300 K on 44 crystals that are bonded in three dimensions, it lay typically 13% above single crystals' measured values and 50% above polycrystals', and one in ten was off by a factor of 2. None of those was a metal or a magnet, or held hydrogen."}, "notes": ["The crystal is taken as perfectly ordered, and any mixing of its elements on one kind of site, as in a solid solution, would usually lower the conductivity, and greatly if their masses differ widely.", "The conductivity is a mean over directions, for the perfect lattice as it is at 0 K, whether or not that survives to this temperature.", "The force constants were fitted to the forces in 142 randomly displaced supercells, with Born charges found by perturbation theory with PBEsol+U, on the crystal as relaxed in that, with a U of 6.2 eV on Ni.", "The forces are those of the ferrimagnetic state that was calculated, at 0 K. Heat that the spins carry is left out, and so is their scattering of phonons. That scattering would lower the lattice's part, above all where the spins are disordered. In our test at 300 K, MnF₂, MnO and MnTe, and NiO and Fe₂O₃ with a U, came out at 0.7 to 1.4 times their measured conductivities, but Cr₂O₃ at 3.4 times.", "The strongest bonds set the cubic forces' share, which says little of a loosely held atom.", "The carriers' medians are weighted by the heat that each mode carries, and that of the free path needn't be the product of the other two. These medians follow whichever modes still carry the heat, so more scattering can raise them.", "Branches are counted from the lowest at each wavevector.", "The phonons' mesh has 1,089 wavevectors, and a listed mode's share of the heat is that of all its equivalent wavevectors together. The modes nearest Γ also stand for the longer waves that the mesh misses, so their shares, and those of the lowest frequencies, depend on the mesh.", "Tunnelling between branches is in the conductivity, and is left out of the shares of the heat and of the medians.", "The grains' walls are taken to scatter every phonon.", "An element's sites are numbered in the order in which the structure lists them.", "The heat capacity and the diffusivity too are the vibrations' alone.", "Wavevectors q are in the reciprocal axes of the conventional cell.", "The values leave out spin–orbit coupling.", "The remaining notes are on the crystal's structure and ground state.", "In our tests on oxides of divalent Mn or Ni, the gap in r²SCAN with a U was mostly too narrow, by up to 1.8 eV.", "r²SCAN+U can choose the wrong magnetic order, or give one to a crystal that really has none."], "structure": {"cell": {"a": 5.228, "c": 14.066}, "sites": [["Ni", "3a", 0, 0, 0], ["Ni", "3a", 0, 0, 0.4946], ["In", "3a", 0, 0, 0.2064], ["Sb", "3a", 0, 0, 0.6972], ["O", "9b", 0.0137, 0.7162, 0.6015], ["O", "9b", 0.0254, 0.3469, 0.7625]], "relaxed_in": "r²SCAN+U (U = 2.4 eV on Ni)", "starting_structure": "a calculated one from the Materials Project"}, "values": {"conductivity_W_per_m_K": 13, "conductivity_by_axis_W_per_m_K": {"a": 13, "b": 13, "c": 14}, "isotopically_pure_conductivity_W_per_m_K": 13, "conductivity_in_100_nm_grains_W_per_m_K": 6.6, "frequency_below_which_heat_is_carried_in_100_nm_grains_cm-1": {"50%": 90, "90%": 188}, "percent_of_heat_by_the_lowest_three_branches_in_100_nm_grains": 83, "lattice_thermal_diffusivity_mm2_per_s": 4.7, "isochoric_heat_capacity_MJ_per_m3_K": 2.86, "heat_carriers": {"median_free_path_nm": 95, "median_speed_km_per_s": 3.4, "median_lifetime_ps": 25, "percent_of_heat_capacity_that_carries_half_the_heat": 0.58}, "frequency_below_which_heat_is_carried_cm-1": {"50%": 66, "90%": 128}, "percent_of_heat_by_frequency_cm-1": {"0 to 40": 21, "40 to 60": 23, "60 to 80": 19, "80 to 100": 16, "100 to 120": 10, "120 to 140": 4, "140 to 160": 2, "160 to 180": 1, "180 to 200": 1, "over 200": 4}, "percent_of_heat_by_branch": {"1": 35, "2": 24, "3": 32, "4": 2, "5": 1, "6": 1, "7 to 30": 5}, "modes_that_carry_the_most_heat": [{"branch": 3, "at": "q = (1/11, 0, 0)", "equivalent_wavevectors": 6, "frequency_cm-1": 45, "speed_km_per_s": 6.6, "lifetime_ps": 68, "percent_of_heat": 7.5}, {"branch": 3, "at": "q = (0, 0, 1/3)", "equivalent_wavevectors": 2, "frequency_cm-1": 49, "speed_km_per_s": 6.1, "lifetime_ps": 110, "percent_of_heat": 4.6}, {"branch": 1, "at": "q = (1/11, 0, 0)", "equivalent_wavevectors": 6, "frequency_cm-1": 23, "speed_km_per_s": 3.5, "lifetime_ps": 140, "percent_of_heat": 4.4}, {"branch": 1, "at": "q = (1/11, 0, 1/3)", "equivalent_wavevectors": 6, "frequency_cm-1": 35, "speed_km_per_s": 3.4, "lifetime_ps": 140, "percent_of_heat": 4.1}, {"branch": 1, "at": "q = (0, 1/11, 1/3)", "equivalent_wavevectors": 6, "frequency_cm-1": 35, "speed_km_per_s": 3.3, "lifetime_ps": 120, "percent_of_heat": 3.6}, {"branch": 3, "at": "q = (1/11, 0, 1/3)", "equivalent_wavevectors": 6, "frequency_cm-1": 67, "speed_km_per_s": 6.2, "lifetime_ps": 30, "percent_of_heat": 3.0}, {"branch": 2, "at": "q = (1/11, 0, 0)", "equivalent_wavevectors": 6, "frequency_cm-1": 25, "speed_km_per_s": 3.6, "lifetime_ps": 85, "percent_of_heat": 2.7}, {"branch": 3, "at": "q = (0, 1/11, 1/3)", "equivalent_wavevectors": 6, "frequency_cm-1": 66, "speed_km_per_s": 6.2, "lifetime_ps": 23, "percent_of_heat": 2.2}], "heat_capacity_weighted_anharmonic_linewidth_percent_of_frequency": 1.3, "cubic_forces_at_classical_thermal_displacements_percent_of_harmonic": 14, "four_phonon_percent_of_heat_carrying_phonons_scattering": 3, "tunnelling_percent_of_conductivity": 2}, "ground_state": {"method": "r²SCAN+U", "program": "dft", "energy_above_hull_meV_per_atom": 3, "magnetic_order": "ferrimagnetic"}, "notes_on_the_results": {"notes": ["The conductivity would be 3% higher without four-phonon scattering, and unchanged in the relaxation-time approximation.", "Our own correction for the longest sound waves, which phono3py's mesh samples poorly, gives 15% of the conductivity.", "Tunnelling isn't calculated again for the mean values without four-phonon scattering, with one isotope of each element and in grains, but is held at 0.21 W/(m K).", "By the fitted force constants, the lowest optical mode at Γ is 156 cm⁻¹, moving the atoms mostly along c, with 49% of its kinetic energy on In, 32% on Ni (25% on Ni2) and 13% on Sb; and the lowest mode of the waves that double the cell, at q = (0, 1/2, 1), is 102 cm⁻¹, with 51% of its kinetic energy on In, 20% on Sb, 16% on Ni (12% on Ni1) and 12% on O.", "A separate calculation of its harmonic spectrum, by frozen waves, found no imaginary mode at its own wavevectors.", "The remaining notes are on the crystal's structure and ground state.", "Its opposed Ni moments are equal, as in an antiferromagnet, and it counts as ferrimagnetic only because no symmetry relates their sites."]}, "run_times": {"this_property": ["Drawing of randomly displaced supercells: 2 s on 4 vCPUs (Intel Xeon).", "r²SCAN+U single point, 110 runs (spin-polarised): from 12 s (40 atoms, 2×2×2 k-mesh) to 28 s (50 atoms, 12 k-points) on 16 vCPUs (AMD EPYC), summing to 33 min.", "r²SCAN+U single point, 36 runs (30 atoms, spin-polarised): from 23 s (9 k-points) to 39 s (12 k-points) on 4 vCPUs (AMD EPYC), summing to 18 min.", "PBEsol+U single point, 2 runs (10 atoms, spin-polarised): 9 s (98 k-points) and 18 s (7×7×7 k-mesh) on 4 vCPUs (AMD EPYC).", "PBEsol+U relaxation (10 atoms, 98 k-points, spin-polarised, 5 steps): 15 s on 4 vCPUs (AMD EPYC).", "PBEsol+U single point with band energies (10 atoms, 7×7×7 k-mesh, bands at 92 k-points, spin-polarised): 9 s on 16 vCPUs (AMD EPYC).", "PBEsol+U single point with band energies (10 atoms, 7×7×7 k-mesh, bands at 25 k-points, spin-polarised): 21 s on 4 vCPUs (AMD EPYC).", "PBEsol+U DFPT permittivity and Born charges with their ground state (10 atoms, 5×5×5 k-mesh, 6×6×6 k-mesh for the field's response in a reduced basis, 800-point k-mesh for the sum of the electric susceptibility, spin-polarised): 2.5 min on 16 vCPUs (AMD EPYC).", "phono3py and FourPhonon, phonon Boltzmann transport with three-phonon scattering and randomly sampled four-phonon processes, after a fit of force constants to given forces (10 atoms, 1,089 three-phonon q-points): 3.6 min on 16 vCPUs (AMD EPYC).", "Together these used 12 vCPU-hours."]}}